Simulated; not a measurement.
{"formula": "LuCuIn", "space_group": "P-62m", "property": "orbital make-up of the electronic states", "method": {"name": "r²SCAN, with Löwdin's projections of the states", "program": "our DFT code", "known_error": "In our tests on 61 crystals, our DFT code and VASP agreed within 0.05 eV on a centre and 1 point on a share nine times in ten, but another choice of orbitals often changes a share by 10 to 60% of itself, and typically moves a centre by 0.1 eV, or by 0.3 for an early metal's d and 0.7 for a metal's p."}, "notes": ["Our DFT code projects the states on free atoms' orbitals, made orthogonal by Löwdin's method, and our own script averages over energy, so counts and shares are approximate.", "A shell's centre is the mean energy of the middle 80% of its filled states, over all its element's atoms, and its marks are the means around their 10% and 90% points. Its count includes its share of the bonds, so a formally empty shell has one too.", "Energies are from the Fermi level, and states are counted down to −12 eV, or −17 for Lu 5d, In 5s and In 5p. A shell may have gaps between its marks, so its centre is a mean and needn't be a level. Weight in a distant band can pull a mark far out, and the centre too.", "Densities of states are of both spins, and are converged to about 5%, except beside narrow peaks and in dips. Those at the Fermi level are averaged over about 0.1 eV, so beside a steep edge they take in its tail.", "The rest of the states lies in shells that aren't named, such as most elements' outer s, or in no orbital, as between the atoms. Most metals' empty p shells aren't projected on, so their neighbours' counts and shares take in part of that weight.", "The d shell of Lu is wide enough to take in part of the neighbours' states, so its weight in the filled states and at the Fermi level can be too high.", "r²SCAN puts Lu's filled 4f levels too high, so their centre is too shallow.", "These states are calculated without spin–orbit coupling, which would split In 5p and Lu 4f."], "values": {"filled_shells": {"Lu 5d": {"electrons_per_atom": 2.2, "centre_eV": -2.35, "lower_mark_eV": -6.0, "upper_mark_eV": -0.3}, "Lu 4f": {"electrons_per_atom": 14.0, "centre_eV": -5.13, "lower_mark_eV": -5.2, "upper_mark_eV": -5.1}, "Cu 3d": {"electrons_per_atom": 9.7, "centre_eV": -3.39, "lower_mark_eV": -3.9, "upper_mark_eV": -2.8}, "In 5s": {"electrons_per_atom": 1.1, "centre_eV": -6.08, "lower_mark_eV": -8.5, "upper_mark_eV": -2.2}, "In 5p": {"electrons_per_atom": 2.5, "centre_eV": -2.74, "lower_mark_eV": -6.2, "upper_mark_eV": -0.5}}, "states_at_the_fermi_level_per_eV_per_atom": 0.32, "mean_states_per_eV_per_atom_in_ranges_from_the_fermi_level": {"−1.5 to 0 eV": 0.52, "−0.3 to 0 eV": 0.43, "0 to 0.3 eV": 0.29, "0 to 1.5 eV": 0.44}, "shares_at_the_fermi_level_percent": {"Lu 5d": 51, "In 5p": 27, "Cu 3d": 6, "In 5s": 2, "the rest": 15}, "states_at_the_fermi_level_per_eV_per_atom_of_its_element": {"Lu 5d": 0.49, "Lu 4f": 0.001, "Cu 3d": 0.058, "In 5s": 0.02, "In 5p": 0.26}}, "structure": {"cell": {"a": 7.372, "c": 3.789}, "sites": [["Lu", "3f", 0.4086, 0, 0], ["Cu", "1a", 0, 0, 0], ["Cu", "2d", "1/3", "2/3", 0.5], ["In", "3g", 0.7415, 0, 0.5]], "relaxed_in": "r²SCAN", "starting_structure": "a calculated one from the Open Quantum Materials Database"}, "ground_state": {"method": "r²SCAN", "program": "our DFT code", "energy_above_hull_meV_per_atom": 0, "magnetic_order": "none"}, "notes_on_the_results": {"notes": ["Within 1.5 eV of the Fermi level the density of states, per eV and atom and averaged over about 0.1 eV, is highest (0.76) at +1.45 eV. Within 1.5 eV of the Fermi level it is lowest (0.27) at +0.25 eV."]}, "run_times": {"this_property": ["Our DFT code, r²SCAN single point with density of states (9 atoms, 324 k-points, 2,057-point k-mesh for the density of states): 35 s on 16 vCPUs (AMD EPYC)."]}}